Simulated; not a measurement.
{"formula": "Cs2Tl3Br5", "space_group": "C2/m", "property": "band gap", "method": {"name": "HSE06, without phonons or spin–orbit coupling, but for the values that name the coupling", "program": "dft", "known_error": "In our tests on ten halides of Tl or Pb, HSE06 without spin–orbit coupling missed the measured gap by 0.3 eV on average, either way."}, "notes": ["HSE06's band edges were sought on its k-mesh, at points where the ground state's bands lie at or near their edges, and where its own levels pointed to a narrower gap. So a place that symmetry doesn't fix is usually taken from those bands, and is only rough.", "The change that spin–orbit coupling makes to the gap is from HSE06 made self-consistent with it.", "In our tests on five halides of Tl or Pb, HSE06's gap with the coupling was 0.4 to 1.0 eV narrower than the measured one.", "Coordinates of k are in the reciprocal axes of the conventional cell."], "values": {"band_gap_eV": 3.53, "gap_type": "indirect", "valence_top_at": "near k = (0, 0.28, 0.5)", "conduction_bottom_at": "zone-boundary point k = (0.5, 0.5, 0)", "least_direct_gap_eV": 3.58, "least_direct_gap_at": "zone-boundary point k = (0.5, 0.5, 0)", "band_gap_with_spin_orbit_eV": 3.35, "least_direct_gap_with_spin_orbit_eV": 3.41}, "structure": {"cell": {"a": 17.483, "b": 4.639, "c": 12.357, "beta": 126.57}, "sites": [["Cs", "4i", 0.1669, 0, 0.7655], ["Tl", "2a", 0, 0, 0], ["Tl", "4i", 0.387, 0, 0.6304], ["Br", "2d", 0, 0.5, 0.5], ["Br", "4i", 0.2061, 0, 0.304], ["Br", "4i", 0.4041, 0, 0.08]], "relaxed_in": "r²SCAN+rVV10", "starting_structure": "a calculated one from the Alexandria database"}, "ground_state": {"method": "r²SCAN+rVV10", "program": "dft", "energy_above_hull_meV_per_atom": 53, "band_gap_eV": 2.97, "band_gap_with_spin_orbit_eV": 2.8, "magnetic_order": "none"}, "run_times": {"this_property": ["HSE06 single point with band energies, 2 runs (10 atoms): 12 s (16 k-points, bands at 3 k-points) and 15 s (24 k-points, bands at 2 k-points) on 16 vCPUs (AMD EPYC).", "HSE06+SOC single point with band energies (10 atoms, 16 k-points, bands at 3 k-points): 83 s on 16 vCPUs (AMD EPYC).", "Together these used 29 vCPU-minutes."]}}